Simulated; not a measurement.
{"formula": "Tm", "space_group": "P6_3/mmc", "property": "relaxed structure and ground state", "method": {"name": "vdW-DF-cx", "program": "VASP 6.6.1", "in_general": "The crystal is relaxed with density functional theory in VASP, a plane-wave PAW code, using vdW-DF-cx, a nonlocal van der Waals functional, with spin. DFT starts from a learned potential's guess (PET-MAD or PET-OMat) where that lies near the starting structure, and from the starting structure too where the guess goes far. A few collinear magnetic orders are tried wherever a moment survives, and the relaxation keeps the starting symmetry unless such an order lowers it. All this is at 0 K, for perfectly ordered crystals, without zero-point energy, spin–orbit coupling or a Hubbard U. VASP gives the energies, forces and stresses, and our own optimiser moves the atoms and the cell, with the stress corrected for the finite cutoff.", "caveats": ["Holding 4f in the core can leave false steps in formation energy against La and Lu, which keep it in the valence. We haven't measured them in vdW-DF-cx. A frozen 4f shell overstates the lanthanides' contraction. In our r²SCAN tests against measured cells, insulators' volumes were typically 2% too large with Pr or Nd and 1 to 2% too small with Dy to Tm, against 0.5% too large with Y, La or Lu.", "Our PAW files hold the 4f electrons of Tm in the core, as those of a trivalent ion, so its 4f moments and levels are left out unless a method treats that shell by name."]}, "notes": ["Tm is calculated as trivalent, with its 4f electrons held in the core, so their moment and levels are left out.", "Holding 4f in the core can leave false steps in formation energy against La and Lu, which keep it in the valence. We haven't measured them in vdW-DF-cx. A frozen 4f shell overstates the lanthanides' contraction. In our r²SCAN tests against measured cells, insulators' volumes were typically 2% too large with Pr or Nd and 1 to 2% too small with Dy to Tm, against 0.5% too large with Y, La or Lu."], "structure": {"cell": {"a": 3.503, "c": 5.435}, "sites": [["Tm", "2c", "1/3", "2/3", 0.25]], "relaxed_in": "vdW-DF-cx", "starting_structure": "a measured one from the Crystallography Open Database", "before_relaxation": {"space_group": "P6_3/mmc", "cell": {"a": 3.543, "c": 5.571}, "sites": [["Tm", "2c", "1/3", "2/3", 0.25]]}}, "values": {"volume_Å3_per_atom": 28.87, "density_g_per_cm3": 9.72, "formation_energy_eV_per_atom": 0.0, "band_gap_eV": 0.0, "magnetic_order_without_4f_moments": "none"}, "measured": ["Measured at an unlisted temperature: a = 3.543 Å and c = 5.571 Å (Harris and Raynor, Journal of the Less-Common Metals 17, 336, 1969; COD 1540058). The relaxed volume is 4.6% smaller."], "notes_on_the_results": {"notes": ["Relaxed Tm: space group P6_3/mmc, 2 atoms in the primitive cell, 28.87 Å³ per atom, 9.72 g/cm³", "Neighbours: Tm has 12 Tm (6 at 3.39 and 6 at 3.50 Å) [anticuboctahedron].", "Formation energy: 0.000 eV per atom, from hcp Tm (space group P6_3/mmc).", "Magnetism: no moments. No lower state came from starting with parallel or opposed spins. Tm's 4f moment is left out, since its 4f electrons are held in the core.", "Band gap (vdW-DF-cx): none, so it is a metal. The density of states at the Fermi level, averaged over about 0.1 eV, is 1.61 per eV per atom."]}, "run_times": {"this_calculation": ["VASP, vdW-DF-cx single point, 7 runs (light settings): from 6 s (2 atoms, 1,008 k-points) to 46 s (4 atoms, 504 k-points, spin-polarised) on 16 vCPUs, summing to 2.4 min.", "The learned potential PET-OMat, finite-difference Hessian to precondition DFT's relaxation, 2 runs (2 atoms): 12 to 14 s each on 4 vCPUs (AMD EPYC).", "VASP, vdW-DF-cx relaxation, 2 runs (2 atoms): 21 s (968 k-points, 4 steps) and 61 s (2,250 k-points, 3 steps) on 16 vCPUs.", "VASP, vdW-DF-cx single point with band energies (2 atoms, 847 k-points, bands at 174 k-points): 11 s on 16 vCPUs (AMD EPYC).", "Together these used 65 vCPU-minutes."]}}